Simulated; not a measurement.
{"material": "amorphous SiO₂/largely crystalline HfO₂ with an oxide layer of 75% Dy and 25% Nb", "family": "dipole layers between amorphous silica and largely crystalline hafnia", "design": {"dopant": "Dy", "codopant": "Nb", "share": 25}, "added_cations_1e14_per_cm2": {"Dy": 5.44, "Nb": 1.81}, "method": "Learned potentials made this structure. NEP89 quenched the two films, and PET-MAD relaxed them, and then, with every mass set to 25 u, melted the middle of the stack at 5000 K, held it at 3200 K for 4.5 ps, cooled it to 1400 K in 9 ps and then to 100 K, and relaxed it. r²SCAN in our DFT code at 500 eV (PAW, Γ point, dipole correction) then relaxed it for up to 12 steps, towards 0.12 eV/Å. Atoms tagged 0 stayed where the potentials put them, and those tagged 2 moved as one body. The undoped stacks' and crystalline oxides' values were calculated beforehand in our DFT code, with the same PAW files. A threshold shift is the vacuum step of a blank, which is the same stack with a layer of HfO₂, less this stack's. The learned potential is poor for open 4f shells, so it melted Y in place of Dy, and only the DFT relaxation tells the two apart. There Dy is trivalent, with its 4f electrons held in the core, so their levels are left out of the gap.", "check_against_measurements": "This method missed its check: for six elements, differences between mean shifts were 0.32 V off, where 0.25 was allowed and predicting no change gives 0.44. That supports a large change's direction, and not its size. The other quantities are unchecked. Measured with Dy alone, in other stacks: about −0.25 V from a 1 nm cap, of which an unknown share reached the interface (Van Elshocht et al., Journal of Vacuum Science and Technology B 27, 209, 2009). No measured shift was compared for Nb.", "limits": "There is no silicon channel, gate metal or fixed charge, and the layer was put at the interface by hand. The potentials have no explicit long-range electrostatics. PET-MAD's energies favour large dipoles more than r²SCAN's do, so it probably exaggerates differences between layers. The slab's free faces can set its gap. The melt's height is fixed by an assumed volume for each oxide, which the added thickness mostly repeats.", "note": "This is one small glass. Its step scatters from glass to glass by 0.6 to 1.2 V, depending on the layer, so only the mean of many is a prediction. A state's shares are as our DFT code divides it among the atoms, and another division would give other shares.", "caution": "Some of these results are doubtful; see the notes after them.", "zero_of_the_shifts": "The blank only adds HfO₂ to HfO₂, which should shift nothing, yet its vacuum step lies 0.26 ± 0.05 V from that of the stack with no layer, for an unknown cause. So the zero of these shifts is unsure by about that much, and those from the blank were mostly more negative than the measured ones.", "threshold_shift_of_all_cells_V": {"mean": -0.32, "standard_error": 0.066, "cells": 128, "mean_from_the_stack_with_no_layer": -0.056}, "r2SCAN": {"vacuum_step_hafnia_less_silica_eV": -1.927, "slab_gap_eV": 3.612, "highest_filled_state_shares": {"Si": 0.02, "O": 0.95, "Hf": 0.01, "Dy": 0.02, "Nb": 0.0}, "lowest_empty_state_shares": {"Si": 0.01, "O": 0.31, "Hf": 0.06, "Dy": 0.0, "Nb": 0.61}, "threshold_shift_V": 0.132, "largest_force_left_eV_per_angstrom": 0.37, "dopants": {"Dy": {"effective_coordination_number": 5.8, "oxygen_bond_angstrom": 2.272, "share_of_its_oxygens_on_Si": 0.3, "share_of_its_oxygens_on_Hf": 0.7}, "Nb": {"effective_coordination_number": 3.86, "oxygen_bond_angstrom": 1.872, "share_of_its_oxygens_on_Si": 0.44, "share_of_its_oxygens_on_Hf": 0.33}}, "Si_O_Si_bridges": 40, "oxygens_on_one_Si": 16, "O_O_bonds": 0}, "structure_from_the_learned_potentials": {"cell_angstrom": [10.5, 10.5, 29.0], "elements": "Si O O Si O O Si O O O O O O O O O O O Si Si O Si O O O O Si Si O O Si O O Si Si O Si O Si Si O O O O Si Si O O O O O O O Si Si O O O Si Si Si O O Si O O O Si O O O Si O O O O Hf O O O O Hf O O O O Hf O O O O O O Hf O Hf O O Hf O O O O Hf Hf Hf Hf Hf O Hf Hf Hf Hf O Hf Hf Hf O Hf O O O O Hf O Hf O O O O O O O O O O Hf O O Hf O Hf O O Dy Dy O O O Nb O O Dy O O Dy O O O Dy O Nb O Dy O O", "tags": "0010011010001101100100001001101110110010011110000110110111001001011101011112112111121122221212222122122211212111212211221112211122121222112221121111111111111111111111", "positions_angstrom": [[9.808, 4.388, 5.903], [6.827, 3.411, 7.697], [7.273, 6.253, 11.372], [0.954, 9.727, 6.35], [6.502, 7.398, 5.354], [4.132, 8.026, 12.384], [3.691, 4.954, 9.306], [2.878, 5.903, 8.259], [8.472, 7.77, 9.668], [0.759, 0.532, 5.365], [5.803, 4.938, 5.906], [9.678, 7.114, 7.358], [6.439, 1.778, 9.727], [4.825, 0.619, 15.119], [9.866, 4.404, 7.518], [3.416, 8.277, 9.557], [9.664, 7.183, 11.991], [4.779, 7.23, 7.191], [6.358, 0.833, 6.338], [8.053, 1.791, 10.056], [8.28, 4.0, 5.509], [10.03, 7.358, 5.795], [0.396, 3.266, 5.41], [7.738, 0.859, 7.237], [4.8, 6.133, 9.567], [0.888, 8.255, 5.669], [6.811, 3.658, 6.1], [0.544, 7.639, 12.687], [3.288, 2.014, 11.568], [4.859, 0.7, 7.054], [9.708, 4.136, 9.09], [3.631, 1.578, 17.587], [3.963, 3.227, 15.802], [3.263, 0.778, 7.489], [5.917, 3.264, 9.064], [2.803, 4.702, 10.635], [3.914, 7.117, 8.534], [10.159, 9.804, 7.372], [6.525, 4.882, 11.857], [6.037, 6.415, 6.55], [4.265, 3.652, 8.516], [0.684, 3.074, 12.362], [6.145, 4.115, 10.433], [0.372, 3.278, 9.839], [6.846, 7.822, 15.278], [0.844, 1.93, 6.215], [7.196, 6.24, 7.708], [6.655, 10.052, 5.357], [10.175, 5.834, 5.228], [0.982, 0.988, 10.758], [9.481, 5.474, 9.961], [2.39, 1.992, 6.778], [0.791, 6.623, 13.98], [2.602, 0.84, 10.627], [7.415, 8.677, 5.752], [1.694, 7.621, 11.535], [8.458, 3.172, 9.341], [3.143, 0.914, 9.107], [9.21, 0.554, 7.884], [8.287, 7.394, 8.126], [0.039, 2.261, 11.095], [6.299, 2.237, 5.494], [8.869, 8.301, 5.107], [3.122, 8.377, 11.206], [10.222, 1.77, 7.415], [0.989, 1.23, 15.103], [8.974, 1.915, 11.43], [4.56, 1.776, 16.229], [7.6, 8.695, 7.394], [8.844, 0.5, 9.44], [2.43, 9.941, 7.018], [8.72, 6.64, 10.809], [4.713, 10.006, 18.417], [2.464, 5.673, 16.052], [6.152, 2.413, 19.518], [6.269, 8.903, 23.882], [0.805, 9.746, 15.206], [0.857, 0.351, 17.997], [2.771, 8.906, 23.884], [8.584, 2.449, 15.18], [9.51, 10.421, 16.218], [9.756, 9.538, 18.274], [7.926, 0.194, 18.172], [4.516, 6.5, 21.879], [0.835, 5.573, 18.077], [8.432, 8.253, 19.122], [4.514, 2.503, 23.455], [9.767, 6.464, 23.84], [1.018, 9.225, 22.07], [2.767, 3.651, 23.893], [0.714, 2.911, 17.784], [6.265, 1.21, 23.826], [2.789, 2.595, 19.68], [2.768, 10.34, 22.35], [1.01, 1.255, 21.87], [6.27, 10.341, 22.353], [4.513, 1.25, 21.87], [8.151, 5.333, 18.195], [9.769, 10.344, 22.356], [9.769, 8.908, 23.888], [9.8, 5.595, 20.212], [4.518, 9.223, 22.064], [8.018, 1.254, 21.874], [4.519, 7.757, 23.46], [10.131, 1.923, 16.294], [8.028, 1.54, 19.726], [1.015, 2.502, 23.46], [9.812, 4.2, 18.621], [6.262, 3.651, 23.883], [1.256, 6.648, 19.737], [7.844, 6.48, 19.796], [8.152, 4.553, 14.727], [8.02, 7.757, 23.461], [6.311, 5.168, 20.268], [6.266, 5.091, 22.359], [2.766, 5.092, 22.366], [4.488, 6.139, 19.71], [2.76, 4.382, 13.677], [1.018, 7.759, 23.465], [9.766, 1.212, 23.831], [4.577, 4.945, 18.131], [2.678, 0.073, 20.149], [3.09, 7.458, 19.052], [9.768, 5.094, 22.367], [8.021, 6.503, 21.878], [1.071, 1.542, 19.726], [9.729, 0.15, 20.086], [8.531, 2.714, 17.97], [8.018, 3.977, 22.073], [8.022, 9.226, 22.068], [2.708, 5.27, 20.283], [2.768, 6.464, 23.836], [6.74, 9.185, 14.328], [2.764, 1.209, 23.821], [1.017, 3.978, 22.078], [6.271, 6.461, 23.831], [6.516, 9.233, 18.655], [2.647, 9.26, 15.732], [4.513, 3.974, 22.068], [8.016, 2.505, 23.46], [9.765, 3.654, 23.892], [4.43, 1.246, 19.613], [9.872, 2.772, 20.09], [1.014, 6.505, 21.882], [2.76, 3.816, 17.658], [6.494, 3.857, 17.814], [0.487, 9.099, 13.391], [7.922, 6.662, 14.952], [6.006, 7.506, 19.464], [0.737, 6.221, 15.858], [0.253, 8.014, 16.437], [5.2, 4.979, 12.736], [2.642, 9.377, 18.102], [7.689, 4.234, 12.841], [6.398, 0.021, 20.277], [4.536, 5.18, 14.784], [5.283, 7.276, 15.212], [6.479, 4.459, 15.656], [2.966, 9.99, 11.385], [7.255, 0.416, 15.734], [0.701, 8.426, 19.118], [2.475, 3.635, 12.132], [6.084, 1.912, 16.796], [4.42, 9.098, 14.238], [6.995, 8.669, 16.716], [10.016, 4.738, 15.835]]}, "structure_after_r2SCAN": {"cell_angstrom": [10.5, 10.5, 29.0], "elements": "Si O O Si O O Si O O O O O O O O O O O Si Si O Si O O O O Si Si O O Si O O Si Si O Si O Si Si O O O O Si Si O O O O O O O Si Si O O O Si Si Si O O Si O O O Si O O O Si O O O O Hf O O O O Hf O O O O Hf O O O O O O Hf O Hf O O Hf O O O O Hf Hf Hf Hf Hf O Hf Hf Hf Hf O Hf Hf Hf O Hf O O O O Hf O Hf O O O O O O O O O O Hf O O Hf O Hf O O Dy Dy O O O Nb O O Dy O O Dy O O O Dy O Nb O Dy O O", "tags": "0010011010001101100100001001101110110010011110000110110111001001011101011112112111121122221212222122122211212111212211221112211122121222112221121111111111111111111111", "positions_angstrom": [[9.808, 4.388, 5.903], [6.827, 3.411, 7.697], [7.328, 6.355, 11.456], [0.954, 9.727, 6.35], [6.502, 7.398, 5.354], [4.378, 8.055, 12.019], [3.677, 4.95, 9.327], [2.878, 5.903, 8.259], [8.467, 7.82, 9.656], [0.759, 0.532, 5.365], [5.803, 4.938, 5.906], [9.678, 7.114, 7.358], [6.411, 1.808, 9.76], [5.52, 0.173, 14.593], [9.866, 4.404, 7.518], [3.46, 8.398, 9.373], [9.859, 7.108, 11.825], [4.779, 7.23, 7.191], [6.358, 0.833, 6.338], [8.035, 1.727, 10.032], [8.28, 4.0, 5.509], [10.03, 7.358, 5.795], [0.396, 3.266, 5.41], [7.738, 0.859, 7.237], [4.749, 6.166, 9.618], [0.888, 8.255, 5.669], [6.811, 3.658, 6.1], [0.81, 7.359, 12.463], [3.239, 1.955, 11.562], [4.859, 0.7, 7.054], [9.672, 4.117, 9.074], [4.479, 1.006, 17.147], [4.617, 2.717, 15.437], [3.263, 0.778, 7.489], [5.912, 3.27, 9.034], [2.875, 4.613, 10.688], [3.914, 7.117, 8.534], [10.159, 9.804, 7.372], [6.69, 4.873, 11.714], [6.037, 6.415, 6.55], [4.265, 3.652, 8.516], [0.626, 3.043, 12.452], [6.282, 4.242, 10.261], [0.344, 3.398, 9.951], [7.64, 7.378, 14.79], [0.844, 1.93, 6.215], [7.196, 6.24, 7.708], [6.655, 10.052, 5.357], [10.175, 5.834, 5.228], [0.933, 1.043, 10.701], [9.288, 5.461, 9.853], [2.39, 1.992, 6.778], [1.118, 6.129, 13.535], [2.54, 0.818, 10.595], [7.415, 8.677, 5.752], [1.919, 7.416, 11.284], [8.526, 3.026, 9.244], [3.134, 0.927, 9.101], [9.21, 0.554, 7.884], [8.287, 7.394, 8.126], [-0.003, 2.291, 11.123], [6.299, 2.237, 5.494], [8.869, 8.301, 5.107], [3.212, 8.384, 11.011], [10.222, 1.77, 7.415], [1.728, 0.988, 14.508], [8.952, 1.844, 11.406], [5.312, 1.285, 15.738], [7.6, 8.695, 7.394], [8.792, 0.415, 9.424], [2.43, 9.941, 7.018], [8.74, 6.679, 10.769], [5.503, 9.333, 17.79], [3.099, 5.841, 15.57], [6.932, 1.751, 18.976], [7.055, 8.187, 23.296], [1.568, 9.559, 14.89], [1.719, -0.425, 17.41], [3.557, 8.189, 23.298], [9.133, 2.022, 14.502], [10.278, 10.236, 15.73], [10.501, 8.894, 17.664], [8.702, -0.402, 17.665], [5.301, 5.784, 21.294], [1.614, 4.933, 17.506], [9.202, 7.644, 18.609], [5.3, 1.786, 22.87], [10.553, 5.748, 23.255], [1.803, 8.508, 21.485], [3.553, 2.935, 23.308], [1.486, 2.228, 17.297], [7.051, 0.493, 23.241], [3.543, 1.854, 19.244], [3.554, 9.624, 21.765], [1.796, 0.538, 21.285], [7.055, 9.624, 21.768], [5.299, 0.533, 21.285], [8.95, 4.749, 17.633], [10.555, 9.628, 21.771], [10.555, 8.191, 23.303], [10.582, 4.923, 19.656], [5.304, 8.506, 21.479], [8.804, 0.537, 21.289], [5.305, 7.04, 22.875], [10.801, 1.814, 15.543], [8.815, 0.924, 19.162], [1.801, 1.786, 22.875], [10.584, 3.568, 18.075], [7.048, 2.935, 23.298], [2.024, 6.0, 19.196], [8.626, 5.862, 19.226], [8.739, 4.135, 14.22], [8.806, 7.04, 22.876], [7.09, 4.493, 19.652], [7.052, 4.375, 21.774], [3.552, 4.375, 21.781], [5.271, 5.514, 19.146], [3.058, 4.032, 13.749], [1.804, 7.042, 22.88], [10.551, 0.496, 23.246], [5.303, 4.458, 17.469], [3.476, -0.658, 19.576], [3.849, 6.829, 18.654], [10.553, 4.378, 21.782], [8.807, 5.786, 21.293], [1.809, 0.791, 19.135], [10.548, -0.514, 19.506], [9.284, 2.147, 17.364], [8.804, 3.26, 21.488], [8.808, 8.509, 21.483], [3.502, 4.522, 19.644], [3.554, 5.747, 23.251], [7.475, 8.711, 13.83], [3.549, 0.493, 23.236], [1.803, 3.262, 21.493], [7.057, 5.744, 23.246], [7.312, 8.603, 18.08], [3.365, 8.842, 15.296], [5.299, 3.257, 21.483], [8.802, 1.789, 22.875], [10.551, 2.937, 23.307], [5.239, 0.506, 19.072], [10.616, 2.098, 19.525], [1.799, 5.789, 21.297], [3.522, 3.107, 17.44], [7.25, 3.303, 17.344], [0.873, 8.746, 13.278], [8.706, 6.202, 14.49], [6.791, 6.849, 18.848], [1.327, 5.819, 15.435], [0.807, 7.57, 16.003], [5.423, 4.85, 12.663], [3.424, 8.65, 17.564], [7.956, 4.103, 12.428], [7.129, -0.658, 19.709], [5.073, 4.805, 14.745], [6.076, 6.858, 14.916], [7.153, 4.051, 15.25], [2.819, 9.925, 11.297], [8.072, -0.017, 15.154], [1.418, 7.725, 18.573], [2.472, 3.549, 12.187], [6.859, 1.425, 16.234], [5.132, 8.638, 13.9], [7.987, 8.212, 16.182], [10.726, 4.057, 15.413]]}, "notes_on_the_results": {"known_limit": "Where our DFT code holds a lanthanide's 4f shell in the core, it uses pslibrary's PAW files with an added f projector. That projector was set by agreement with VASP, so a repeat in VASP isn't wholly independent. "}, "run_times": ["melt and quench of 2 cells with the learned potential PET-MAD, 64 runs (166 atoms): 2,020 to 5,031 s each on 4 vCPUs (AMD EPYC, Intel Xeon).", "r²SCAN relaxation in our DFT code, 128 runs (166 atoms): 117 to 952 s each on 16 vCPUs (AMD EPYC, Intel Xeon).", "HSE06 single point in our DFT code, 4 runs (166 atoms): 514 to 1,185 s each on 16 vCPUs (AMD EPYC, Intel Xeon)."]}